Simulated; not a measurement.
{"formula": "ScGa2", "space_group": "P6/mmm", "property": "electric field gradients and quadrupole couplings", "method": {"name": "r²SCAN", "program": "dft", "known_error": "In our tests on 74 crystals, 83 quadrupole couplings of various elements lay typically 10% from the measured ones, and within 25% four times in five, though small ones can be far off."}, "notes": ["The gradients are for atoms at rest. Vzz is the tensor's principal value of largest size. A coupling is the size of eQVzz/h, for the isotope's tabulated quadrupole moment Q (Stone, IAEA, INDC(NDS)-0833, 2021)."], "caution": "Some of these results are doubtful; see the notes after them.", "values": {"sites": {"Sc": {"Vzz_1e21_V_per_m2": -1.78, "asymmetry": 0.0, "isotope": "45Sc", "quadrupole_coupling_size_MHz": 9.47, "highest_NQR_line_MHz": 2.03}, "Ga": {"Vzz_1e21_V_per_m2": 3.93, "asymmetry": 0.0, "Vzz_axis": "along c", "isotope": "69Ga", "quadrupole_coupling_size_MHz": 16.2, "highest_NQR_line_MHz": 8.12}}}, "structure": {"cell": {"a": 4.267, "c": 3.327}, "sites": [["Sc", "1a", 0, 0, 0], ["Ga", "2d", "1/3", "2/3", 0.5]], "relaxed_in": "r²SCAN", "starting_structure": "a calculated one from the Alexandria database"}, "ground_state": {"method": "r²SCAN", "program": "dft", "energy_above_hull_meV_per_atom": 12, "magnetic_order": "none"}, "notes_on_the_results": {"notes": ["By Löwdin's projections, Ga's p orbital along the axis of Vzz holds 0.79 electrons, and the two across it 0.81 each on average. These counts move charge from anions to cations, so they compare only between sites with like neighbours, and to about 0.03 electron. In our tests an imbalance of under 0.2 electron followed the gradient poorly.", "At Sc, a coarser mesh of k-points may change the gradient by up to a quarter, or by 0.04 × 10²¹ V/m² where it is small.", "The remaining notes are on the crystal's structure and ground state.", "The crystal lies 12 meV per atom above another structure of this formula, a measured one (COD 1523235) in space group Imma."]}, "run_times": {"this_property": ["r²SCAN single point with electric field gradients (3 atoms, 22,984 k-points): 10 s on 16 vCPUs (Intel Xeon).", "r²SCAN single point with electric field gradients (3 atoms, 9,025 k-points): 16 s on 4 vCPUs (Intel Xeon).", "r²SCAN single point (3 atoms, 5,120 k-points): 13 s on 4 vCPUs (Intel Xeon).", "Together these used 4.6 vCPU-minutes."]}}